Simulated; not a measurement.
{"subject": "Diffusion of Ca along the coincidence interface of Ir(111) with O-terminated α-quartz SiO2(0001)", "series": ["Solutes and the host's own atoms diffusing along the coincidence interface of Ir(111) with O-terminated α-quartz SiO2(0001), in which the moving element changes", "Diffusion of Ca along interfaces of Ir (fcc), in which the liner or cap changes"], "method": "Plane-wave PAW r²SCAN, at a cutoff of 570 eV, with no spin–orbit coupling, zero-point energy, tunnelling or entropy. The periodic cell has 146 sites and one defect, 9.8 Å from its images. Its size is fixed, as are the atoms at its second interface, 12.7 Å away through the Ir and 11.2 Å on the other side. The perfect crystal's cell has 108 sites, and meshes that are about as dense. A learned potential proposed the defect's forms and the hops between them, some of several atoms at once, from 4.5 Å into the Ir, where heights are negative, to 1.0 Å beyond the interface. The guest wasn't tried on the sites of the SiO2 or inside that, where it may lie lower. An optimiser of ours then relaxed on r²SCAN's forces the forms that might be lowest, and the forms and saddles of the lowest routes, aiming at 0.03 eV/Å, on 6 k-points and with a Gaussian smearing of 0.25 eV. Those runs had no spin. It passed by those of the host's hops that the potential, corrected by the case's DFT results, put about 0.3 eV or more under their route's top. For some lesser hop it found only a path that stays under the route's top, and no saddle. Hops in which atoms pass from site to site in a ring round the cell were left out. Each relaxed hop was traced from end to end, in steps that move no atom by more than about 1 Å, so a short one may have no points but its ends and its top. No frequencies were calculated. Each energy is a single point on 31 k-points, with a search for lower electronic states, extrapolated from a smearing of 0.15 eV. There the program solves a few k-points and interpolates to the rest, and the search's trials take a coarser mesh. The other methods are such single points on r²SCAN's deciding structures, on 31 k-points, scaled to their own volume of Ir: PBEsol (510 eV, lengths × 0.9959) and RPBE (510 eV, lengths × 1.011). Lengths, charges and moments are r²SCAN's. A route is a chain of hops that carries Ca on without end, at least partly along the named direction, and its migration barrier is its highest point over that defect's lowest form. A guest and its vacancy or extra atom travel together, within about half the cell's width, so routes on which they part are left out. Each activation energy counts from the lowest state in its own cell, so where the interface binds the mover it can have a higher one than the crystal and still carry more. An activation energy adds the cost of forming that defect from the lowest state of Ca in the same cell, with the host's atoms taken from or given to the perfect crystal.", "known_errors": "In random cases without a gap, a second search, twice as hard and on another potential, changed the easiest direction's value by 0.03 eV on average (2% of the mean value), and by over 0.1 eV in 4 of 32, and the other direction's by 0.02 eV on average (1% of the mean value), and by over 0.1 eV in 3 of 32. In tests, mostly of metals' grain boundaries, a new search in a cell of about twice the area changed the easiest direction's value by 0.15 eV on average (8% of the mean value), and by over 0.1 eV in 7 of 12, and the other direction's by 0.13 eV on average (6% of the mean value), and by over 0.1 eV in 3 of 11. One ordered boundary or interface at 0 K isn't a real one, which is more disordered and has many routes.", "lab_check": "This sort missed its lab check, of activation energies along wires' interfaces. Differences between liners or caps were off by 0.39 eV, or 128% of their measured size. Real liners and caps are often amorphous, and ours are crystals.", "clean_interface": {"method": "r²SCAN", "surface_cells_of_wire_and_partner": [13, 4], "angle_between_their_shortest_lattice_vectors_deg": 13.9, "wire_strain_percent": 0, "partner_principal_strains_percent": [-0.4, -0.4], "wire_thickness_A": 12.7, "partner_thickness_A": 11.1, "wire_atoms_in_a_full_layer": 13, "wire_atoms_added_at_the_interface": 0, "wires_outer_layers": [{"atoms": 13, "spacing_from_the_partners_first_layer_A": 1.86}], "pairs_across_the_interface": {"Ir-O": {"shortest_A": 1.94, "within_2.48_A": {"pairs_per_nm2": 14.4, "mean_A": 2.1}}, "Ir-Si": {"shortest_A": 3.01, "within_3.02_A": {"pairs_per_nm2": 1.2, "mean_A": 3.01}}}, "work_of_parting_one_layer_within_the_wire_J_m2": 5.17, "partner": "Every layer of it has distorted, by 0.25 to 0.74 Å.", "found_by": "learned potentials' searches over translations and the number of the wire's atoms, with the lowest forms relaxed in r²SCAN. The orientation and termination were chosen, and the interface was kept sharp."}, "doubts": ["Some of these results are doubtful; see the notes after them."], "in_the_perfect_crystal": [{"defect": "Ca on a site", "searched": {"PET-MAD": {"starts": 5, "forms": 1}, "r²SCAN": {"forms": 1}}, "forms": [{"form": "A", "Ca": {"neighbours_A": {"Ir": [2.77, 2.77, 2.78, 2.78, 2.78, 2.78, 2.78, 2.78, 2.78, 2.78, 2.78, 2.78]}, "next_atom_beyond_those_A": 3.82, "Voronoi_volume_A3": 15.1, "from_the_nearest_Ir_site_A": 0.0, "Bader_charge_e": 1.21}, "over_the_lowest_form_eV": {"r²SCAN": 0.0}}], "lowest_form_over_the_lowest_state_of_Ca_here_eV": {"r²SCAN": 0.0, "PBEsol": 0.0, "RPBE": 0.0}}, {"defect": "Ca in place of Ir, with one Ir vacancy", "searched": {"PET-MAD": {"starts": 20, "forms": 4, "paths": 8}, "r²SCAN": {"forms": 2, "paths": 2}}, "forms": [{"form": "A", "Ca": {"neighbours_A": {"Ir": [2.7, 2.7, 2.7, 2.7, 2.79, 2.79, 2.9, 2.9, 2.9, 2.9, 3.02]}, "next_atom_beyond_those_A": 3.56, "Voronoi_volume_A3": 17.2, "from_the_nearest_Ir_site_A": 0.31, "Bader_charge_e": 1.25}, "emptiest_Ir_site_before_it_was_emptied": {"neighbours_A": {"Ir": [2.72, 2.72, 2.72, 2.72, 2.72, 2.72, 2.72, 2.72, 2.72, 2.72, 2.72, 2.72]}, "next_atom_beyond_those_A": 3.84, "Voronoi_volume_A3": 14.2}, "nearest_atom_to_that_site_now_A": 2.41, "Ca_to_that_A": 2.41, "over_the_lowest_form_eV": {"r²SCAN": 0.0}}, {"form": "B", "Ca": {"neighbours_A": {"Ir": [2.77, 2.77, 2.77, 2.77, 2.77, 2.78, 2.78, 2.78, 2.78, 2.78, 2.79, 2.79]}, "next_atom_beyond_those_A": 3.81, "Voronoi_volume_A3": 15.2, "from_the_nearest_Ir_site_A": 0.02, "Bader_charge_e": 1.21}, "emptiest_Ir_site_before_it_was_emptied": {"neighbours_A": {"Ir": [2.72, 2.72, 2.72, 2.72, 2.72, 2.72, 2.72, 2.72, 2.72, 2.72, 2.72, 2.72]}, "next_atom_beyond_those_A": 3.84, "Voronoi_volume_A3": 14.2}, "nearest_atom_to_that_site_now_A": 2.63, "Ca_to_that_A": 4.69, "over_the_lowest_form_eV": {"r²SCAN": 0.41}}], "lowest_form_over_the_lowest_state_of_Ca_here_eV": {"r²SCAN": 1.3, "PBEsol": 1.53, "RPBE": 1.19}, "main_hops": [{"hop": 1, "between_forms": ["A", "A"], "atoms_that_move_A": [["Ca", 2.1]], "Ca_at_the_top": {"neighbours_A": {"Ir": [2.56, 2.56, 2.56, 2.56]}, "next_atom_beyond_those_A": 3.03, "Voronoi_volume_A3": 18.8, "Bader_charge_e": 1.26}, "top_over_its_two_ends_eV": {"r²SCAN": [0.65, 0.65]}, "top_over_the_lowest_form_eV": {"r²SCAN": 0.65}}, {"hop": 2, "between_forms": ["A", "B"], "atoms_that_move_A": [["Ir", 2.6]], "Ir_at_the_top": {"neighbours_A": {"Ir": [2.47, 2.47, 2.5, 2.52]}, "next_atom_beyond_those_A": 2.83, "Voronoi_volume_A3": 17.7, "Bader_charge_e": 0.02}, "top_over_its_two_ends_eV": {"r²SCAN": [2.48, 2.07]}, "top_over_the_lowest_form_eV": {"r²SCAN": 2.48}}], "lowest_route_in_any_direction": {"hops_in_a_repeat": 7, "repeat_A": 2.72, "highest_hop": 2, "migration_barrier_eV": {"r²SCAN": 2.48, "PBEsol": 2.62, "RPBE": 2.33}}}, {"defect": "Ca as an interstitial, or on a site beside an interstitial Ir atom", "not_calculated": "The learned potential put this defect's forms, and any routes that it found, over 1 eV above another's."}], "at_the_interface": [{"defect": "Ca on a site", "searched": {"PET-MAD": {"starts": 42, "forms": 24}, "r²SCAN": {"forms": 2}}, "forms": [{"form": "A", "Ca": {"height_A": 0.78, "neighbours_A": {"O": [2.23, 2.25, 2.41, 2.47, 2.54, 2.74], "Si": [2.78]}, "next_atom_beyond_those_A": 3.09, "Voronoi_volume_A3": 15.9, "from_the_nearest_Ir_site_A": 1.77, "Bader_charge_e": 1.55}, "host_atoms_well_off_their_sites": 4, "over_the_lowest_form_eV": {"r²SCAN": 0.0}}], "lowest_form_over_the_lowest_state_of_Ca_here_eV": {"r²SCAN": 0.0, "PBEsol": 0.0, "RPBE": 0.1}}, {"defect": "Ca in place of Ir, with one Ir vacancy", "searched": {"PET-MAD": {"starts": 292, "forms": 239, "paths": 166}, "r²SCAN": {"forms": 20, "paths": 7, "further_tops_looked_at": 8}}, "forms": [{"form": "A", "Ca": {"height_A": 0.76, "neighbours_A": {"O": [2.25, 2.26, 2.4, 2.44, 2.63, 2.8], "Si": [2.71]}, "next_atom_beyond_those_A": 2.98, "Voronoi_volume_A3": 16.0, "from_the_nearest_Ir_site_A": 1.76, "Bader_charge_e": 1.55}, "emptiest_Ir_site_before_it_was_emptied": {"height_A": -0.98, "neighbours_A": {"O": [2.3, 2.79], "Ir": [2.63, 2.64, 2.66, 2.68, 2.72, 2.72, 2.72, 2.74, 2.76]}, "next_atom_beyond_those_A": 3.38, "Voronoi_volume_A3": 14.3}, "nearest_atom_to_that_site_now_A": 2.49, "Ca_to_that_A": 3.33, "host_atoms_well_off_their_sites": 4, "over_the_lowest_form_eV": {"r²SCAN": 0.0}}, {"form": "B", "Ca": {"height_A": 0.5, "neighbours_A": {"O": [2.34, 2.44, 2.47, 2.58, 2.69, 2.82], "Si": [2.93]}, "next_atom_beyond_those_A": 2.99, "Voronoi_volume_A3": 17.4, "from_the_nearest_Ir_site_A": 1.55, "Bader_charge_e": 1.57}, "emptiest_Ir_site_before_it_was_emptied": {"height_A": -0.97, "neighbours_A": {"O": [2.09]}, "next_atom_beyond_those_A": 2.63, "Voronoi_volume_A3": 14.1}, "nearest_atom_to_that_site_now_A": 2.31, "Ca_to_that_A": 2.7, "host_atoms_well_off_their_sites": 1, "over_the_lowest_form_eV": {"r²SCAN": 1.06}}, {"form": "C", "Ca": {"height_A": 0.67, "neighbours_A": {"O": [2.25, 2.35, 2.45, 2.5, 2.54]}, "next_atom_beyond_those_A": 2.92, "Voronoi_volume_A3": 16.5, "from_the_nearest_Ir_site_A": 1.66, "Bader_charge_e": 1.55}, "emptiest_Ir_site_before_it_was_emptied": {"height_A": -3.09, "neighbours_A": {"Ir": [2.61, 2.63, 2.69, 2.71, 2.71, 2.71, 2.72, 2.72, 2.72, 2.73, 2.73, 2.75]}, "next_atom_beyond_those_A": 3.84, "Voronoi_volume_A3": 13.9}, "nearest_atom_to_that_site_now_A": 2.3, "Ca_to_that_A": 4.78, "over_the_lowest_form_eV": {"r²SCAN": 1.74}}], "lowest_form_over_the_lowest_state_of_Ca_here_eV": {"RPBE": 0.0}, "main_hops": [{"hop": 1, "between_forms": ["B", "C"], "atoms_that_move_A": [["Ca", 4.13], ["Ir", 2.75], ["Ir", 2.49]], "Ca_at_the_top": {"height_A": 1.33, "neighbours_A": {"O": [2.21, 2.33, 2.53, 2.55, 2.56, 2.79]}, "next_atom_beyond_those_A": 2.85, "Voronoi_volume_A3": 14.8, "Bader_charge_e": 1.57}, "top_over_its_two_ends_eV": {"r²SCAN": [2.68, 2.0]}, "top_over_the_lowest_form_eV": {"r²SCAN": 3.74}}], "lowest_route_along_[-101]": {"hops_in_a_repeat": 14, "repeat_A": {"[-101]": 6.8, "[1-21]": 7.06}, "highest_hop": 1, "migration_barrier_eV": {"r²SCAN": 3.74, "PBEsol": 4.14, "RPBE": 3.86}}, "lowest_route_along_[1-21]": {"hops_in_a_repeat": 14, "repeat_A": {"[-101]": 6.8, "[1-21]": 7.06}, "highest_hop": 1, "migration_barrier_eV": {"r²SCAN": 3.74, "PBEsol": 4.14, "RPBE": 3.86}}}, {"defect": "Ca as an interstitial, or on a site beside an interstitial Ir atom", "searched": {"PET-MAD": {"starts": 315, "forms": 88, "paths": 177}, "r²SCAN": {"forms": 13, "paths": 4, "further_tops_looked_at": 8}}, "forms": [{"form": "A", "Ca": {"height_A": 0.6, "neighbours_A": {"O": [2.28, 2.33, 2.42, 2.49, 2.51]}, "next_atom_beyond_those_A": 2.95, "Voronoi_volume_A3": 16.0, "from_the_nearest_Ir_site_A": 1.58, "Bader_charge_e": 1.54}, "Ir_atom_farthest_off_a_site": {"height_A": 1.0, "neighbours_A": {"O": [1.91, 2.03]}, "next_atom_beyond_those_A": 2.33, "Voronoi_volume_A3": 13.4, "from_the_nearest_Ir_site_A": 2.26}, "Ca_to_that_A": 3.9, "host_atoms_well_off_their_sites": 2, "over_the_lowest_form_eV": {"r²SCAN": 0.0}}, {"form": "B", "Ca": {"height_A": 0.73, "neighbours_A": {"O": [2.21, 2.3, 2.34, 2.37]}, "next_atom_beyond_those_A": 2.79, "Voronoi_volume_A3": 16.5, "from_the_nearest_Ir_site_A": 1.75, "Bader_charge_e": 1.55}, "Ir_atom_farthest_off_a_site": {"height_A": 0.78, "neighbours_A": {"O": [1.92, 2.25, 2.64], "Ir": [2.39, 2.41, 2.54]}, "next_atom_beyond_those_A": 2.99, "Voronoi_volume_A3": 13.5, "from_the_nearest_Ir_site_A": 2.2}, "Ca_to_that_A": 4.41, "host_atoms_well_off_their_sites": 3, "over_the_lowest_form_eV": {"r²SCAN": 1.3}}, {"form": "C", "Ca": {"height_A": 0.7, "neighbours_A": {"O": [2.28, 2.29, 2.53, 2.54, 2.56]}, "next_atom_beyond_those_A": 3.0, "Voronoi_volume_A3": 16.7, "from_the_nearest_Ir_site_A": 1.67, "Bader_charge_e": 1.55, "moment_muB": 0.0}, "Ir_atom_farthest_off_a_site": {"height_A": 0.77, "neighbours_A": {"O": [2.05, 2.16, 2.3], "Ir": [2.39, 2.42, 2.54]}, "next_atom_beyond_those_A": 2.88, "Voronoi_volume_A3": 12.5, "from_the_nearest_Ir_site_A": 2.15}, "Ca_to_that_A": 3.4, "host_atoms_well_off_their_sites": 2, "over_the_lowest_form_eV": {"r²SCAN": 1.72}}], "main_hops": [{"hop": 1, "between_forms": ["one that isn't listed", "one that isn't listed"], "atoms_that_move_A": [["Ca", 3.03], ["Ir", 2.65], ["Ir", 2.65], ["O", 1.0], ["O", 0.84]], "Ca_at_the_top": {"height_A": 1.03, "neighbours_A": {"O": [2.23, 2.29, 2.3, 2.37]}, "next_atom_beyond_those_A": 2.67, "Voronoi_volume_A3": 13.9, "Bader_charge_e": 1.47}, "top_over_the_lowest_form_eV": {"r²SCAN": 3.68}}, {"hop": 2, "between_forms": ["C", "B"], "atoms_that_move_A": [["Ir", 2.81], ["Ca", 2.7], ["O", 0.99]], "Ca_at_the_top": {"height_A": 1.46, "neighbours_A": {"O": [2.18, 2.29, 2.46, 2.58, 2.65, 2.77]}, "next_atom_beyond_those_A": 2.8, "Voronoi_volume_A3": 14.6, "Bader_charge_e": 1.56}, "top_over_its_two_ends_eV": {"r²SCAN": [2.03, 2.45]}, "top_over_the_lowest_form_eV": {"r²SCAN": 3.75}}], "lowest_route_along_[-101]": {"hops_in_a_repeat": 9, "repeat_A": {"[-101]": 6.8, "[1-21]": 7.06}, "highest_hop": 2, "migration_barrier_eV": {"r²SCAN": 3.75, "PBEsol": 3.8, "RPBE": 3.7}}, "lowest_route_along_[1-21]": {"hops_in_a_repeat": 9, "repeat_A": {"[-101]": 6.8, "[1-21]": 7.06}, "highest_hop": 2, "migration_barrier_eV": {"r²SCAN": 3.75, "PBEsol": 3.8, "RPBE": 3.7}}}], "result": {"in the perfect crystal": {"carried_in_r²SCAN_by": "Ca in place of Ir, with one Ir vacancy", "activation_energy_eV": {"r²SCAN": 3.78, "PBEsol": 4.15, "RPBE": 3.52}}, "along [-101]": {"carried_in_r²SCAN_by": "Ca in place of Ir, with one Ir vacancy", "activation_energy_eV": {"r²SCAN": 3.91, "PBEsol": 4.33, "RPBE": 3.86}}, "along [1-21]": {"carried_in_r²SCAN_by": "Ca in place of Ir, with one Ir vacancy", "activation_energy_eV": {"r²SCAN": 3.91, "PBEsol": 4.33, "RPBE": 3.86}}, "segregation_energy_eV_negative_if_bound": {"r²SCAN": -5.95, "PBEsol": -5.66, "RPBE": -5.6}, "easiest_top_over_the_lowest_state_in_the_perfect_crystal_eV": {"r²SCAN": -2.04, "PBEsol": -1.33, "RPBE": -1.74}, "easiest_direction_less_the_perfect_crystal_eV": {"r²SCAN": 0.13, "PBEsol": 0.18, "RPBE": 0.34}, "agreement": "The methods agree on the sign. In r²SCAN, PBEsol and RPBE the activation energy is higher along the interface. They span 0.21 eV, or 62% of the largest.", "with_the_segregation_energy_counted": {"about": "That difference plus the segregation energy is the change in the activation energy of the flux of Ca, while it's dilute and in equilibrium with the perfect crystal. A strongly bound one soon fills its sites, and then gains less.", "easiest_direction_less_the_perfect_crystal_eV": {"r²SCAN": -5.82, "PBEsol": -5.48, "RPBE": -5.25}, "agreement": "The methods agree on the sign. In r²SCAN, PBEsol and RPBE that flux has a lower activation energy along the interface. They span 0.57 eV, or 10% of the largest."}, "log10_rates": {"about": "The common logarithm of (kT/h) exp(−E/kT), per second, with that activation energy as E. The prefactor is assumed, and entropies and correlation are left out, so it may be off by a few powers of ten.", "at_100_C": {"easiest direction": {"r²SCAN": -39.9, "PBEsol": -45.6, "RPBE": -39.2, "spread": 6.4}, "perfect crystal": {"r²SCAN": -38.2, "PBEsol": -43.2, "RPBE": -34.7, "spread": 8.5}}, "at_400_C": {"easiest direction": {"r²SCAN": -16.1, "PBEsol": -19.3, "RPBE": -15.8, "spread": 3.5}, "perfect crystal": {"r²SCAN": -15.2, "PBEsol": -17.9, "RPBE": -13.2, "spread": 4.7}}}}, "structures": {"of": "Ca in place of Ir, with one Ir vacancy, at the interface, relaxed in r²SCAN", "cell_A": [[9.5154, 2.3545, 0.0], [-6.7967, 7.0634, 0.0], [0.8996, 0.0481, 23.8872]], "interface_at_z_A": 11.94, "symbols": "Si Si Si Si O O O O O O O O Ir Ir Ir Ir Ir Ir Ir Ir Ir Ir Ir Ir Ir O O O O O O O O Si Si Si Si O O O O O O O O Si Si Si Si O O O O O O O O Si Si Si Si O O O O O O O O Si Si Si Si O O O O O O O O Ir Ir Ir Ir Ir Ir Ir Ir Ir Ir Ir Ir Ir Ir Ir Ir Ir Ir Ir Ir Ir Ir Ir Ir Ir Ir Ir Ir Ir Ir Ir Ir Ir Ir Ir Ir Ir Ir Ir Ir Ir Ir Ir Ir Ir Ir Ir Ir Ir Ir Ir Ir Ir Ir Ir Ir Ir Ir Ir Ir Ir Ir Ir Ca", "lowest_form_A": [[6.92, 3.02, 21.11], [3.66, 5.94, 20.97], [1.98, 1.24, 21.06], [-1.11, 5.53, 21.12], [6.95, 1.86, 22.28], [3.87, 4.54, 21.79], [-5.1, 6.9, 21.82], [-1.07, 4.18, 21.99], [-1.36, 6.79, 22.16], [1.69, 2.42, 22.22], [2.85, 6.95, 21.95], [6.92, 4.42, 21.89], [-5.23, 6.78, 23.82], [-0.68, 2.0, 0.01], [-2.09, 4.31, 0.05], [-2.53, 6.75, 23.87], [1.99, 2.03, 0.01], [0.62, 4.4, 0.06], [-0.79, 6.67, 0.04], [4.71, 2.02, 0.02], [4.2, 4.46, 23.78], [2.86, 6.81, 23.87], [7.37, 2.01, 0.01], [6.94, 4.45, 23.86], [4.71, 6.74, 0.04], [-2.06, 7.62, 13.02], [2.26, 5.37, 12.85], [0.39, 0.02, 12.5], [6.77, 5.39, 13.11], [0.76, 7.54, 12.96], [3.46, 2.87, 13.01], [5.21, 7.38, 12.71], [0.24, 2.63, 13.01], [1.32, 6.29, 13.82], [4.49, 1.91, 13.84], [6.1, 6.67, 13.87], [0.18, 1.17, 13.7], [5.79, 2.88, 14.16], [2.32, 6.77, 14.99], [1.46, 0.96, 14.64], [-2.48, 5.29, 14.7], [0.15, 5.39, 14.5], [3.91, 1.6, 15.32], [4.88, 6.03, 14.8], [8.38, 3.18, 14.56], [6.96, 3.03, 15.32], [3.59, 6.18, 15.8], [2.43, 1.29, 15.85], [-1.09, 5.28, 15.53], [6.9, 1.74, 16.29], [3.29, 4.7, 16.38], [-4.29, 7.04, 16.76], [-1.07, 3.9, 16.37], [-1.11, 6.5, 16.55], [1.87, 2.53, 16.72], [3.84, 7.19, 16.99], [6.71, 4.32, 16.28], [-0.48, 7.74, 17.36], [2.51, 3.8, 17.48], [4.18, 8.59, 17.67], [7.47, 5.35, 17.29], [-1.67, 8.3, 18.3], [1.27, 4.62, 18.13], [2.83, 9.42, 17.96], [6.36, 6.22, 18.11], [0.76, 7.2, 18.27], [3.56, 3.32, 18.61], [-4.55, 5.96, 19.03], [-1.13, 2.25, 18.38], [1.26, 5.92, 19.11], [4.42, 2.19, 19.39], [-3.55, 4.76, 19.42], [9.17, 3.41, 19.09], [5.6, 2.9, 20.21], [2.8, 6.01, 19.6], [0.96, 1.6, 19.86], [-2.21, 5.45, 19.97], [0.31, 5.74, 20.4], [3.46, 1.39, 20.43], [5.2, 6.3, 20.57], [8.2, 2.72, 20.18], [-4.83, 5.97, 2.14], [0.61, 1.23, 2.19], [-0.75, 3.59, 2.2], [-2.12, 5.94, 2.21], [3.32, 1.26, 2.14], [1.99, 3.6, 2.18], [0.6, 5.97, 2.13], [-0.76, 8.3, 2.24], [4.67, 3.61, 2.12], [3.31, 5.96, 2.15], [1.97, 8.32, 2.12], [7.4, 3.6, 2.12], [6.02, 5.94, 2.17], [-3.5, 5.17, 4.38], [-4.86, 7.51, 4.37], [0.59, 2.8, 4.4], [-0.79, 5.15, 4.39], [-2.14, 7.52, 4.42], [3.3, 2.81, 4.38], [1.94, 5.16, 4.38], [0.6, 7.51, 4.38], [6.03, 2.8, 4.4], [4.65, 5.15, 4.39], [3.3, 7.51, 4.4], [8.74, 2.81, 4.37], [-2.14, 2.8, 4.37], [-2.16, 4.37, 6.61], [-3.51, 6.72, 6.62], [1.92, 2.01, 6.61], [0.56, 4.38, 6.61], [-0.79, 6.75, 6.58], [4.64, 2.04, 6.61], [3.28, 4.37, 6.62], [1.92, 6.73, 6.62], [7.36, 2.03, 6.61], [5.98, 4.39, 6.6], [4.64, 6.73, 6.63], [-6.23, 6.72, 6.6], [-0.81, 2.03, 6.63], [-0.82, 3.58, 8.84], [-2.17, 5.96, 8.82], [3.25, 1.22, 8.86], [1.9, 3.58, 8.87], [0.56, 5.96, 8.82], [-0.82, 8.27, 8.83], [4.61, 3.62, 8.85], [3.26, 5.94, 8.86], [1.92, 8.29, 8.84], [7.32, 3.62, 8.84], [5.94, 5.95, 8.86], [-4.92, 5.91, 8.84], [0.55, 1.23, 8.79], [0.48, 2.82, 11.04], [-0.87, 5.16, 10.94], [-2.15, 7.54, 11.02], [3.22, 2.77, 10.98], [1.83, 5.14, 10.94], [0.55, 7.52, 10.99], [6.02, 2.79, 10.92], [8.68, 2.81, 10.93], [-2.28, 2.81, 11.06], [-3.53, 5.21, 10.92], [1.84, 0.44, 10.95], [4.46, 4.86, 12.7]], "top_of_the_easiest_route_A": [[6.92, 3.02, 21.11], [3.66, 5.94, 20.97], [1.98, 1.24, 21.06], [-1.11, 5.53, 21.12], [6.95, 1.86, 22.28], [3.87, 4.54, 21.79], [-5.1, 6.9, 21.82], [-1.07, 4.18, 21.99], [-1.36, 6.79, 22.16], [1.69, 2.42, 22.22], [2.85, 6.95, 21.95], [6.92, 4.42, 21.89], [-5.23, 6.78, 23.82], [-0.68, 2.0, 0.01], [-2.09, 4.31, 0.05], [-2.53, 6.75, 23.87], [1.99, 2.03, 0.01], [0.62, 4.4, 0.06], [-0.79, 6.67, 0.04], [4.71, 2.02, 0.02], [4.2, 4.46, 23.78], [2.86, 6.81, 23.87], [7.37, 2.01, 0.01], [6.94, 4.45, 23.86], [4.71, 6.74, 0.04], [-2.02, 7.68, 13.48], [1.88, 4.95, 12.94], [0.01, 0.31, 12.85], [5.98, 5.43, 12.66], [0.84, 7.38, 12.98], [3.16, 2.56, 13.0], [4.37, 7.5, 12.92], [-0.6, 2.85, 12.75], [1.05, 6.02, 13.83], [4.28, 2.06, 14.05], [5.39, 6.53, 13.72], [-0.4, 1.58, 13.76], [5.44, 3.07, 14.46], [1.94, 6.39, 15.13], [0.94, 1.82, 14.67], [-2.98, 5.13, 14.43], [-0.33, 5.34, 14.35], [3.43, 1.62, 15.36], [4.57, 5.79, 14.89], [7.95, 3.5, 14.76], [6.63, 3.02, 15.56], [3.28, 5.9, 15.86], [1.92, 1.43, 15.9], [-1.58, 5.19, 15.33], [6.68, 1.55, 16.22], [3.04, 4.44, 16.49], [-5.03, 6.9, 16.16], [-1.51, 3.79, 16.16], [-1.53, 6.39, 16.44], [1.67, 2.29, 17.2], [3.57, 6.98, 17.03], [6.41, 4.1, 16.74], [-0.72, 7.53, 17.27], [2.37, 3.65, 17.73], [3.95, 8.46, 17.48], [7.33, 5.28, 17.36], [-1.8, 8.2, 18.27], [1.15, 4.48, 18.36], [2.69, 9.3, 18.02], [6.33, 6.18, 18.22], [0.55, 6.98, 18.12], [3.53, 3.29, 18.77], [-4.44, 6.05, 18.64], [-1.05, 2.29, 18.31], [1.2, 5.89, 19.14], [4.42, 2.11, 19.43], [-3.58, 4.88, 19.37], [9.17, 3.42, 19.08], [5.64, 2.81, 20.18], [2.75, 6.03, 19.6], [0.99, 1.57, 19.83], [-2.23, 5.53, 19.96], [0.32, 5.83, 20.47], [3.49, 1.32, 20.49], [5.12, 6.51, 20.54], [8.21, 2.78, 20.19], [-4.8, 5.95, 2.13], [0.65, 1.21, 2.2], [-0.72, 3.58, 2.2], [-2.09, 5.92, 2.22], [3.35, 1.24, 2.13], [2.01, 3.59, 2.18], [0.64, 5.96, 2.13], [-0.72, 8.29, 2.23], [4.7, 3.59, 2.12], [3.34, 5.94, 2.15], [2.0, 8.31, 2.12], [7.44, 3.6, 2.12], [6.06, 5.92, 2.17], [-3.43, 5.14, 4.37], [-4.79, 7.48, 4.37], [0.66, 2.78, 4.39], [-0.71, 5.13, 4.39], [-2.06, 7.48, 4.4], [3.38, 2.78, 4.37], [2.02, 5.13, 4.39], [0.65, 7.47, 4.39], [6.09, 2.77, 4.42], [4.73, 5.12, 4.38], [3.37, 7.46, 4.39], [8.8, 2.77, 4.37], [-2.06, 2.78, 4.38], [-2.06, 4.35, 6.64], [-3.39, 6.68, 6.62], [2.03, 1.98, 6.61], [0.65, 4.34, 6.62], [-0.71, 6.68, 6.66], [4.76, 1.94, 6.63], [3.39, 4.33, 6.61], [2.02, 6.68, 6.61], [7.46, 1.98, 6.62], [6.1, 4.34, 6.61], [4.78, 6.67, 6.56], [-6.14, 6.7, 6.56], [-0.7, 1.97, 6.59], [-0.71, 3.51, 8.79], [-1.46, 5.36, 10.39], [3.38, 1.21, 8.75], [2.03, 3.51, 8.88], [0.66, 5.87, 8.86], [-0.72, 8.14, 8.93], [4.75, 3.49, 8.83], [3.39, 5.86, 8.86], [2.05, 8.22, 8.85], [7.49, 3.52, 8.81], [6.18, 5.98, 8.86], [-4.87, 5.83, 8.64], [0.69, 1.18, 8.81], [0.63, 2.78, 10.93], [-1.62, 7.66, 11.56], [3.42, 2.65, 11.01], [2.12, 5.05, 11.02], [0.84, 7.4, 11.0], [6.2, 2.81, 10.94], [4.77, 5.04, 10.95], [3.69, 7.48, 10.93], [8.93, 2.72, 10.93], [-2.05, 2.88, 11.1], [3.22, -0.5, 10.59], [-4.5, 7.23, 13.27]]}, "notes_on_the_results": {"doubts": ["For Ca in place of Ir, with one Ir vacancy, at the interface: in its lowest form the two sides have sheared by 0.4 Å, which one defect couldn't do to a wide interface, so its energy depends on the cell's coverage.", "For Ca in place of Ir, with one Ir vacancy, at the interface: its highest hop along [-101] moves 3 atoms at once, by 9.4 Å in all, in a cell only 9.8 Å wide, so its barrier may depend on that width.", "For Ca in place of Ir, with one Ir vacancy, at the interface: its highest hop along [1-21] moves 3 atoms at once, by 9.4 Å in all, in a cell only 9.8 Å wide, so its barrier may depend on that width.", "For Ca as an interstitial, or on a site beside an interstitial Ir atom, at the interface: in this narrow cell it can travel through its periodic image, by a closed row of displaced atoms or by leaving a part of itself behind, which is no lone defect's route. Such forms, and the hops whose proposed paths do so, were set aside. ", "For Ca as an interstitial, or on a site beside an interstitial Ir atom, at the interface: the host can rebuild around it into a structure that is 1.09 eV lower in r²SCAN, at the relaxations' settings. That was set aside, so its forms here are only metastable, and a route through rebuilt ones might have a lower top.", "For Ca as an interstitial, or on a site beside an interstitial Ir atom, at the interface: it probably lies lower just beyond the searched zone, so it may not stay at the interface."]}, "run_times": ["search for forms and paths on the learned potential PET-MAD, 35 runs (107 to 147 atoms): 2 to 3,584 s each on 8 vCPUs (AMD EPYC, AMD EPYC 9755, Intel Xeon).", "search for forms and paths on the learned potential PET-MAD, 4 runs (145 to 147 atoms): 55 to 8,996 s each on 16 vCPUs (AMD EPYC, AMD EPYC 9755, Intel Xeon).", "force constants on the learned potential PET-MAD, from which DFT's optimiser starts, 23 runs (145 to 147 atoms): 43 to 239 s each on 8 vCPUs (AMD EPYC, AMD EPYC 9755, Intel Xeon).", "r²SCAN relaxations of forms, paths and saddles in the DFT code, 32 runs (145 to 147 atoms): 12 to 527 s each on one H100.", "r²SCAN single point, with a search for lower electronic states, in the DFT code, 15 runs (107 to 147 atoms): 41 to 85 s each on one H100.", "PBEsol stresses of the perfect crystal, for its lattice, in the DFT code (1 atoms): 5 s on 16 vCPUs (AMD EPYC).", "PBEsol single point, with a search for lower electronic states, in the DFT code, 8 runs (107 to 147 atoms): 24 to 34 s each on one H100.", "RPBE stresses of the perfect crystal, for its lattice, in the DFT code (1 atoms): 5 s on 16 vCPUs (AMD EPYC).", "RPBE single point, with a search for lower electronic states, in the DFT code, 8 runs (107 to 147 atoms): 25 to 42 s each on one H100.", "r²SCAN single point, with a search for lower electronic states, in the DFT code, 2 runs (108 to 146 atoms): 48 to 49 s each on one H200.", "PBEsol single point, with a search for lower electronic states, in the DFT code, 2 runs (108 to 146 atoms): 22 s each on one H200.", "RPBE single point, with a search for lower electronic states, in the DFT code, 2 runs (108 to 146 atoms): 22 to 29 s each on one H200.", "r²SCAN relaxations of forms, paths and saddles in the DFT code, 5 runs (107 to 108 atoms): 399 to 897 s each on 8 vCPUs (AMD EPYC 9755)."]}